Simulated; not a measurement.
{"series": "A molecule breaks one of a surface atom's bonds (the etchant: H₂O; the proton's relay: H₂O; the surface: Si₀.₅Ge₀.₅(100)-(2×1), with one H on each dimer atom; the site: 3; the atom's end groups at first: (OH); the kind of bond: one to the solid; the earlier steps' gas: H₂O)", "what_changes": "the number of earlier steps on that atom, and where an atom has unlike bonds the one that breaks", "about": "These values are gathered from the members' own records, and the series may have further members that aren't given here. A pair of members is compared in the methods that have both. The methods disagree on it if two put it in opposite orders, each by more than any stated margin, and it's otherwise too close to tell if one is within that margin. Signs are counted likewise. A percentage is null where the mean size is within the margin. Agreement between methods doesn't show that they're right.", "quantities": [{"quantity": "the barrier from the lowest earlier minimum on the surface to the saddle, in eV", "methods_and_checks": ["Plane-wave PAW DFT on slabs in VASP 6.6.1, with no zero-point terms. A learned potential proposed the structures, r²SCAN+rVV10 converged them, and any other method is a single point on those. Where 17 saddles from the same search were set against experiments, mostly for small molecules on silicon and metals, r²SCAN+rVV10's energy from the gas was off by 0.38 eV on average (70% of their mean size), and too low in 16. Against seven measured activation energies of eliminations from silanes, halodisilanes and germanes in the gas, r²SCAN+rVV10 with zero-point terms was off by 0.18 eV on average (8%), and missed our mark on the changes between like reactions (0.28 eV off, or about 100% of their mean size). On those molecules ωB97M-V (7%) and CCSD(T) (5%) met our marks. The highest step of one atom's removal didn't predict the measured activation energies of eight whole etches of Si and SiO₂, and missed our mark. Three of those, all by halogens or their atoms, had a stage for which no path to a stable product was found, and the other five were off by 0.8 eV on average (about 80%). These checks, and any counts of repeated searches, are from calculations in our DFT code, another code. The quickest 26 of 28 steps that were searched afresh in both codes had the same sort of outcome, though in one a search found only a part of the path. Their r²SCAN+rVV10 barriers and other energies differed by a mean 0.018 eV (under 2%), and by at most 0.05 eV but for two reaction energies (0.13 and 0.28 eV), whose searches probably found different products. The other 2 weren't compared. RPBE has no dispersion term, so can put a state that dispersion binds, as it does a large adsorbed molecule, far too high. The methods' agreement is therefore also counted without it. A value “on a cluster” is a hybrid's on the slab, corrected to the named method on a cluster that is cut from it, and so isn't independent of that hybrid's."], "members": [{"member": "0, (*Si)₂(*SiH)Ge(OH), bond to *Si (a back bond)", "note": "Its own record lists a doubt.", "r²SCAN+rVV10": 2.06, "HSE06-D3(BJ)": 2.2, "rev-vdW-DF2": 1.94, "RPBE": 2.09, "ωB97M-V on a cluster": 2.34}, {"member": "0, (*Si)₂(*SiH)Ge(OH), bond to *SiH (a dimer bond)", "note": "Its own record lists a doubt. Its saddle is very loose, or another motion's.", "r²SCAN+rVV10": 1.59, "HSE06-D3(BJ)": 1.57, "rev-vdW-DF2": 1.46, "RPBE": 1.53, "ωB97M-V on a cluster": 1.63}, {"member": "1, (*Si)₂Ge(OH)₂, bond to *Si (a back bond)", "note": "Its own record lists a doubt.", "r²SCAN+rVV10": 2.25, "HSE06-D3(BJ)": 2.34, "rev-vdW-DF2": 2.26, "RPBE": 2.5, "ωB97M-V on a cluster": 2.41}, {"member": "2, (*Si)Ge(OH)₃, bond to *Si (a back bond)", "note": "Its own record lists a doubt. Earlier steps left its group in a pit, and the value includes the relief of any strain there.", "r²SCAN+rVV10": 1.94, "HSE06-D3(BJ)": 1.96, "rev-vdW-DF2": 1.94, "RPBE": 2.02, "ωB97M-V on a cluster": 2.08}], "agreement": {"margin": 0.03, "all methods but RPBE and ωB97M-V on a cluster": {"on_each_member's_sign": {"agree": 4, "disagree": 0}, "on_each_pair's_order": {"agree": 5, "disagree": 0, "too_close_to_tell": 1}}, "all methods": {"on_each_member's_sign": {"agree": 4, "disagree": 0}, "on_each_pair's_order": {"agree": 5, "disagree": 0, "too_close_to_tell": 1}}, "HSE06-D3(BJ) against r²SCAN+rVV10": {"on_each_member's_sign": {"agree": 4, "disagree": 0}, "on_each_pair's_order": {"agree": 6, "disagree": 0}, "mean_difference": 0.0575, "mean_absolute_difference_as_percent_of_the_mean_size": 3.4, "mean_absolute_difference_in_changes_between_members_as_percent_of_their_mean_size": 26.2}, "rev-vdW-DF2 against r²SCAN+rVV10": {"on_each_member's_sign": {"agree": 4, "disagree": 0}, "on_each_pair's_order": {"agree": 5, "disagree": 0, "too_close_to_tell": 1}, "mean_difference": -0.06, "mean_absolute_difference_as_percent_of_the_mean_size": 3.3, "mean_absolute_difference_in_changes_between_members_as_percent_of_their_mean_size": 25.7}, "RPBE against r²SCAN+rVV10": {"on_each_member's_sign": {"agree": 4, "disagree": 0}, "on_each_pair's_order": {"agree": 6, "disagree": 0}, "mean_difference": 0.075, "mean_absolute_difference_as_percent_of_the_mean_size": 5.4, "mean_absolute_difference_in_changes_between_members_as_percent_of_their_mean_size": 46.7}, "ωB97M-V on a cluster against r²SCAN+rVV10": {"on_each_member's_sign": {"agree": 4, "disagree": 0}, "on_each_pair's_order": {"agree": 6, "disagree": 0}, "mean_difference": 0.155, "mean_absolute_difference_as_percent_of_the_mean_size": 7.9, "mean_absolute_difference_in_changes_between_members_as_percent_of_their_mean_size": 35.2}}}, {"quantity": "the largest rise on the whole way from the reactants to the products, any desorption included, in eV", "methods_and_checks": ["Plane-wave PAW DFT on slabs in VASP 6.6.1, with no zero-point terms. A learned potential proposed the structures, r²SCAN+rVV10 converged them, and any other method is a single point on those. Where 17 saddles from the same search were set against experiments, mostly for small molecules on silicon and metals, r²SCAN+rVV10's energy from the gas was off by 0.38 eV on average (70% of their mean size), and too low in 16. Against seven measured activation energies of eliminations from silanes, halodisilanes and germanes in the gas, r²SCAN+rVV10 with zero-point terms was off by 0.18 eV on average (8%), and missed our mark on the changes between like reactions (0.28 eV off, or about 100% of their mean size). On those molecules ωB97M-V (7%) and CCSD(T) (5%) met our marks. The highest step of one atom's removal didn't predict the measured activation energies of eight whole etches of Si and SiO₂, and missed our mark. Three of those, all by halogens or their atoms, had a stage for which no path to a stable product was found, and the other five were off by 0.8 eV on average (about 80%). These checks, and any counts of repeated searches, are from calculations in our DFT code, another code. The quickest 26 of 28 steps that were searched afresh in both codes had the same sort of outcome, though in one a search found only a part of the path. Their r²SCAN+rVV10 barriers and other energies differed by a mean 0.018 eV (under 2%), and by at most 0.05 eV but for two reaction energies (0.13 and 0.28 eV), whose searches probably found different products. The other 2 weren't compared. RPBE has no dispersion term, so can put a state that dispersion binds, as it does a large adsorbed molecule, far too high. The methods' agreement is therefore also counted without it. A value “on a cluster” is a hybrid's on the slab, corrected to the named method on a cluster that is cut from it, and so isn't independent of that hybrid's."], "members": [{"member": "0, (*Si)₂(*SiH)Ge(OH), bond to *Si (a back bond)", "note": "Its own record lists a doubt.", "r²SCAN+rVV10": 2.06, "HSE06-D3(BJ)": 2.2, "rev-vdW-DF2": 1.94, "RPBE": 2.09, "ωB97M-V on a cluster": 2.34}, {"member": "0, (*Si)₂(*SiH)Ge(OH), bond to *SiH (a dimer bond)", "note": "Its own record lists a doubt. Its saddle is very loose, or another motion's.", "r²SCAN+rVV10": 1.59, "HSE06-D3(BJ)": 1.57, "rev-vdW-DF2": 1.46, "RPBE": 1.53, "ωB97M-V on a cluster": 1.63}, {"member": "1, (*Si)₂Ge(OH)₂, bond to *Si (a back bond)", "note": "Its own record lists a doubt.", "r²SCAN+rVV10": 2.25, "HSE06-D3(BJ)": 2.34, "rev-vdW-DF2": 2.26, "RPBE": 2.5, "ωB97M-V on a cluster": 2.41}, {"member": "2, (*Si)Ge(OH)₃, bond to *Si (a back bond)", "note": "Its own record lists a doubt. Earlier steps left its group in a pit, and the value includes the relief of any strain there.", "r²SCAN+rVV10": 1.94, "HSE06-D3(BJ)": 1.96, "rev-vdW-DF2": 1.94, "RPBE": 2.02, "ωB97M-V on a cluster": 2.08}], "agreement": {"margin": 0.03, "all methods but RPBE and ωB97M-V on a cluster": {"on_each_member's_sign": {"agree": 4, "disagree": 0}, "on_each_pair's_order": {"agree": 5, "disagree": 0, "too_close_to_tell": 1}}, "all methods": {"on_each_member's_sign": {"agree": 4, "disagree": 0}, "on_each_pair's_order": {"agree": 5, "disagree": 0, "too_close_to_tell": 1}}, "HSE06-D3(BJ) against r²SCAN+rVV10": {"on_each_member's_sign": {"agree": 4, "disagree": 0}, "on_each_pair's_order": {"agree": 6, "disagree": 0}, "mean_difference": 0.0575, "mean_absolute_difference_as_percent_of_the_mean_size": 3.4, "mean_absolute_difference_in_changes_between_members_as_percent_of_their_mean_size": 26.2}, "rev-vdW-DF2 against r²SCAN+rVV10": {"on_each_member's_sign": {"agree": 4, "disagree": 0}, "on_each_pair's_order": {"agree": 5, "disagree": 0, "too_close_to_tell": 1}, "mean_difference": -0.06, "mean_absolute_difference_as_percent_of_the_mean_size": 3.3, "mean_absolute_difference_in_changes_between_members_as_percent_of_their_mean_size": 25.7}, "RPBE against r²SCAN+rVV10": {"on_each_member's_sign": {"agree": 4, "disagree": 0}, "on_each_pair's_order": {"agree": 6, "disagree": 0}, "mean_difference": 0.075, "mean_absolute_difference_as_percent_of_the_mean_size": 5.4, "mean_absolute_difference_in_changes_between_members_as_percent_of_their_mean_size": 46.7}, "ωB97M-V on a cluster against r²SCAN+rVV10": {"on_each_member's_sign": {"agree": 4, "disagree": 0}, "on_each_pair's_order": {"agree": 6, "disagree": 0}, "mean_difference": 0.155, "mean_absolute_difference_as_percent_of_the_mean_size": 7.9, "mean_absolute_difference_in_changes_between_members_as_percent_of_their_mean_size": 35.2}}}, {"quantity": "the saddle's energy from the gas, in eV", "methods_and_checks": ["Plane-wave PAW DFT on slabs in VASP 6.6.1, with no zero-point terms. A learned potential proposed the structures, r²SCAN+rVV10 converged them, and any other method is a single point on those. Where 17 saddles from the same search were set against experiments, mostly for small molecules on silicon and metals, r²SCAN+rVV10's energy from the gas was off by 0.38 eV on average (70% of their mean size), and too low in 16. Against seven measured activation energies of eliminations from silanes, halodisilanes and germanes in the gas, r²SCAN+rVV10 with zero-point terms was off by 0.18 eV on average (8%), and missed our mark on the changes between like reactions (0.28 eV off, or about 100% of their mean size). On those molecules ωB97M-V (7%) and CCSD(T) (5%) met our marks. The highest step of one atom's removal didn't predict the measured activation energies of eight whole etches of Si and SiO₂, and missed our mark. Three of those, all by halogens or their atoms, had a stage for which no path to a stable product was found, and the other five were off by 0.8 eV on average (about 80%). These checks, and any counts of repeated searches, are from calculations in our DFT code, another code. The quickest 26 of 28 steps that were searched afresh in both codes had the same sort of outcome, though in one a search found only a part of the path. Their r²SCAN+rVV10 barriers and other energies differed by a mean 0.018 eV (under 2%), and by at most 0.05 eV but for two reaction energies (0.13 and 0.28 eV), whose searches probably found different products. The other 2 weren't compared. RPBE has no dispersion term, so can put a state that dispersion binds, as it does a large adsorbed molecule, far too high. The methods' agreement is therefore also counted without it. A value “on a cluster” is a hybrid's on the slab, corrected to the named method on a cluster that is cut from it, and so isn't independent of that hybrid's."], "members": [{"member": "0, (*Si)₂(*SiH)Ge(OH), bond to *Si (a back bond)", "note": "Its own record lists a doubt.", "r²SCAN+rVV10": 1.03, "HSE06-D3(BJ)": 1.3, "rev-vdW-DF2": 1.04, "RPBE": 2.02, "ωB97M-V on a cluster": 1.42}, {"member": "0, (*Si)₂(*SiH)Ge(OH), bond to *SiH (a dimer bond)", "note": "Its own record lists a doubt. Its saddle is very loose, or another motion's.", "r²SCAN+rVV10": 0.56, "HSE06-D3(BJ)": 0.67, "rev-vdW-DF2": 0.56, "RPBE": 1.45, "ωB97M-V on a cluster": 0.72}, {"member": "1, (*Si)₂Ge(OH)₂, bond to *Si (a back bond)", "note": "Its own record lists a doubt.", "r²SCAN+rVV10": 1.13, "HSE06-D3(BJ)": 1.3, "rev-vdW-DF2": 1.2, "RPBE": 2.06, "ωB97M-V on a cluster": 1.4}, {"member": "2, (*Si)Ge(OH)₃, bond to *Si (a back bond)", "note": "Its own record lists a doubt. Earlier steps left its group in a pit, and the value includes the relief of any strain there.", "r²SCAN+rVV10": 0.82, "HSE06-D3(BJ)": 0.92, "rev-vdW-DF2": 0.88, "RPBE": 1.53, "ωB97M-V on a cluster": 1.08}], "agreement": {"margin": 0.03, "all methods but RPBE and ωB97M-V on a cluster": {"on_each_member's_sign": {"agree": 4, "disagree": 0}, "on_each_pair's_order": {"agree": 5, "disagree": 0, "too_close_to_tell": 1}}, "all methods": {"on_each_member's_sign": {"agree": 4, "disagree": 0}, "on_each_pair's_order": {"agree": 5, "disagree": 0, "too_close_to_tell": 1}}, "HSE06-D3(BJ) against r²SCAN+rVV10": {"on_each_member's_sign": {"agree": 4, "disagree": 0}, "on_each_pair's_order": {"agree": 5, "disagree": 0, "too_close_to_tell": 1}, "mean_difference": 0.163, "mean_absolute_difference_as_percent_of_the_mean_size": 18.4, "mean_absolute_difference_in_changes_between_members_as_percent_of_their_mean_size": 29.7}, "rev-vdW-DF2 against r²SCAN+rVV10": {"on_each_member's_sign": {"agree": 4, "disagree": 0}, "on_each_pair's_order": {"agree": 6, "disagree": 0}, "mean_difference": 0.035, "mean_absolute_difference_as_percent_of_the_mean_size": 4.0, "mean_absolute_difference_in_changes_between_members_as_percent_of_their_mean_size": 13.5}, "RPBE against r²SCAN+rVV10": {"on_each_member's_sign": {"agree": 4, "disagree": 0}, "on_each_pair's_order": {"agree": 6, "disagree": 0}, "mean_difference": 0.88, "mean_absolute_difference_as_percent_of_the_mean_size": 99.4, "mean_absolute_difference_in_changes_between_members_as_percent_of_their_mean_size": 45.8}, "ωB97M-V on a cluster against r²SCAN+rVV10": {"on_each_member's_sign": {"agree": 4, "disagree": 0}, "on_each_pair's_order": {"agree": 5, "disagree": 0, "too_close_to_tell": 1}, "mean_difference": 0.27, "mean_absolute_difference_as_percent_of_the_mean_size": 30.5, "mean_absolute_difference_in_changes_between_members_as_percent_of_their_mean_size": 36.5}}}, {"quantity": "the adsorption energy, in eV", "methods_and_checks": ["Plane-wave PAW DFT on slabs in VASP 6.6.1, with no zero-point terms. A learned potential proposed the structures, r²SCAN+rVV10 converged them, and any other method is a single point on those. Where 17 saddles from the same search were set against experiments, mostly for small molecules on silicon and metals, r²SCAN+rVV10's energy from the gas was off by 0.38 eV on average (70% of their mean size), and too low in 16. Against seven measured activation energies of eliminations from silanes, halodisilanes and germanes in the gas, r²SCAN+rVV10 with zero-point terms was off by 0.18 eV on average (8%), and missed our mark on the changes between like reactions (0.28 eV off, or about 100% of their mean size). On those molecules ωB97M-V (7%) and CCSD(T) (5%) met our marks. The highest step of one atom's removal didn't predict the measured activation energies of eight whole etches of Si and SiO₂, and missed our mark. Three of those, all by halogens or their atoms, had a stage for which no path to a stable product was found, and the other five were off by 0.8 eV on average (about 80%). These checks, and any counts of repeated searches, are from calculations in our DFT code, another code. The quickest 26 of 28 steps that were searched afresh in both codes had the same sort of outcome, though in one a search found only a part of the path. Their r²SCAN+rVV10 barriers and other energies differed by a mean 0.018 eV (under 2%), and by at most 0.05 eV but for two reaction energies (0.13 and 0.28 eV), whose searches probably found different products. The other 2 weren't compared. RPBE has no dispersion term, so can put a state that dispersion binds, as it does a large adsorbed molecule, far too high. The methods' agreement is therefore also counted without it. A value “on a cluster” is a hybrid's on the slab, corrected to the named method on a cluster that is cut from it, and so isn't independent of that hybrid's."], "members": [{"member": "0, (*Si)₂(*SiH)Ge(OH), bond to *Si (a back bond)", "note": "Its own record lists a doubt.", "r²SCAN+rVV10": -1.03, "HSE06-D3(BJ)": -0.9, "rev-vdW-DF2": -0.9, "RPBE": -0.07, "ωB97M-V on a cluster": -0.92}, {"member": "0, (*Si)₂(*SiH)Ge(OH), bond to *SiH (a dimer bond)", "note": "Its own record lists a doubt.", "r²SCAN+rVV10": -1.03, "HSE06-D3(BJ)": -0.9, "rev-vdW-DF2": -0.9, "RPBE": -0.08, "ωB97M-V on a cluster": -0.91}, {"member": "1, (*Si)₂Ge(OH)₂, bond to *Si (a back bond)", "note": "Its own record lists a doubt.", "r²SCAN+rVV10": -1.12, "HSE06-D3(BJ)": -1.04, "rev-vdW-DF2": -1.06, "RPBE": -0.44, "ωB97M-V on a cluster": -1.01}, {"member": "2, (*Si)Ge(OH)₃, bond to *Si (a back bond)", "note": "Its own record lists a doubt. Earlier steps left its group in a pit, and the value includes the relief of any strain there.", "r²SCAN+rVV10": -1.12, "HSE06-D3(BJ)": -1.04, "rev-vdW-DF2": -1.06, "RPBE": -0.49, "ωB97M-V on a cluster": -1.0}], "agreement": {"margin": 0.03, "all methods but RPBE and ωB97M-V on a cluster": {"on_each_member's_sign": {"agree": 4, "disagree": 0}, "on_each_pair's_order": {"agree": 4, "disagree": 0, "too_close_to_tell": 2}}, "all methods": {"on_each_member's_sign": {"agree": 4, "disagree": 0}, "on_each_pair's_order": {"agree": 4, "disagree": 0, "too_close_to_tell": 2}}, "HSE06-D3(BJ) against r²SCAN+rVV10": {"on_each_member's_sign": {"agree": 4, "disagree": 0}, "on_each_pair's_order": {"agree": 4, "disagree": 0, "too_close_to_tell": 2}, "mean_difference": 0.105, "mean_absolute_difference_as_percent_of_the_mean_size": 9.8, "mean_absolute_difference_in_changes_between_members_as_percent_of_their_mean_size": 55.6}, "rev-vdW-DF2 against r²SCAN+rVV10": {"on_each_member's_sign": {"agree": 4, "disagree": 0}, "on_each_pair's_order": {"agree": 4, "disagree": 0, "too_close_to_tell": 2}, "mean_difference": 0.095, "mean_absolute_difference_as_percent_of_the_mean_size": 8.8, "mean_absolute_difference_in_changes_between_members_as_percent_of_their_mean_size": 77.8}, "RPBE against r²SCAN+rVV10": {"on_each_member's_sign": {"agree": 4, "disagree": 0}, "on_each_pair's_order": {"agree": 4, "disagree": 0, "too_close_to_tell": 2}, "mean_difference": 0.805, "mean_absolute_difference_as_percent_of_the_mean_size": 74.9, "mean_absolute_difference_in_changes_between_members_as_percent_of_their_mean_size": 350.0}, "ωB97M-V on a cluster against r²SCAN+rVV10": {"on_each_member's_sign": {"agree": 4, "disagree": 0}, "on_each_pair's_order": {"agree": 4, "disagree": 0, "too_close_to_tell": 2}, "mean_difference": 0.115, "mean_absolute_difference_as_percent_of_the_mean_size": 10.7, "mean_absolute_difference_in_changes_between_members_as_percent_of_their_mean_size": 11.1}}}, {"quantity": "the reaction energy, in eV", "methods_and_checks": ["Plane-wave PAW DFT on slabs in VASP 6.6.1, with no zero-point terms. A learned potential proposed the structures, r²SCAN+rVV10 converged them, and any other method is a single point on those. Where 17 saddles from the same search were set against experiments, mostly for small molecules on silicon and metals, r²SCAN+rVV10's energy from the gas was off by 0.38 eV on average (70% of their mean size), and too low in 16. Against seven measured activation energies of eliminations from silanes, halodisilanes and germanes in the gas, r²SCAN+rVV10 with zero-point terms was off by 0.18 eV on average (8%), and missed our mark on the changes between like reactions (0.28 eV off, or about 100% of their mean size). On those molecules ωB97M-V (7%) and CCSD(T) (5%) met our marks. The highest step of one atom's removal didn't predict the measured activation energies of eight whole etches of Si and SiO₂, and missed our mark. Three of those, all by halogens or their atoms, had a stage for which no path to a stable product was found, and the other five were off by 0.8 eV on average (about 80%). These checks, and any counts of repeated searches, are from calculations in our DFT code, another code. The quickest 26 of 28 steps that were searched afresh in both codes had the same sort of outcome, though in one a search found only a part of the path. Their r²SCAN+rVV10 barriers and other energies differed by a mean 0.018 eV (under 2%), and by at most 0.05 eV but for two reaction energies (0.13 and 0.28 eV), whose searches probably found different products. The other 2 weren't compared. RPBE has no dispersion term, so can put a state that dispersion binds, as it does a large adsorbed molecule, far too high. The methods' agreement is therefore also counted without it. A value “on a cluster” is a hybrid's on the slab, corrected to the named method on a cluster that is cut from it, and so isn't independent of that hybrid's."], "members": [{"member": "0, (*Si)₂(*SiH)Ge(OH), bond to *Si (a back bond)", "note": "Its own record lists a doubt.", "r²SCAN+rVV10": 0.27, "HSE06-D3(BJ)": 0.45, "rev-vdW-DF2": 0.32, "RPBE": 0.75, "ωB97M-V on a cluster": 0.31}, {"member": "0, (*Si)₂(*SiH)Ge(OH), bond to *SiH (a dimer bond)", "note": "Its own record lists a doubt.", "r²SCAN+rVV10": -0.36, "HSE06-D3(BJ)": -0.22, "rev-vdW-DF2": -0.26, "RPBE": 0.27, "ωB97M-V on a cluster": -0.38}, {"member": "1, (*Si)₂Ge(OH)₂, bond to *Si (a back bond)", "note": "Its own record lists a doubt. It's to the lowest product found, which is at another bond or site than the path. The path's own is +0.02 eV in r²SCAN+rVV10.", "r²SCAN+rVV10": -0.06, "HSE06-D3(BJ)": 0.09, "rev-vdW-DF2": 0.02, "RPBE": 0.39}, {"member": "2, (*Si)Ge(OH)₃, bond to *Si (a back bond)", "note": "Its own record lists a doubt. Earlier steps left its group in a pit, and the value includes the relief of any strain there.", "r²SCAN+rVV10": 0.14, "HSE06-D3(BJ)": 0.27, "rev-vdW-DF2": 0.23, "RPBE": -0.51, "ωB97M-V on a cluster": 0.13}], "agreement": {"margin": 0.03, "all methods but RPBE and ωB97M-V on a cluster": {"on_each_member's_sign": {"agree": 3, "disagree": 1}, "on_each_pair's_order": {"agree": 6, "disagree": 0}}, "all methods": {"on_each_member's_sign": {"agree": 1, "disagree": 3}, "on_each_pair's_order": {"agree": 4, "disagree": 2}}, "HSE06-D3(BJ) against r²SCAN+rVV10": {"on_each_member's_sign": {"agree": 3, "disagree": 1}, "on_each_pair's_order": {"agree": 6, "disagree": 0}, "mean_difference": 0.15, "mean_absolute_difference_as_percent_of_the_mean_size": 72.3, "mean_absolute_difference_in_changes_between_members_as_percent_of_their_mean_size": 7.7}, "rev-vdW-DF2 against r²SCAN+rVV10": {"on_each_member's_sign": {"agree": 3, "disagree": 0, "too_close_to_tell": 1}, "on_each_pair's_order": {"agree": 6, "disagree": 0}, "mean_difference": 0.08, "mean_absolute_difference_as_percent_of_the_mean_size": 38.6, "mean_absolute_difference_in_changes_between_members_as_percent_of_their_mean_size": 7.7}, "RPBE against r²SCAN+rVV10": {"on_each_member's_sign": {"agree": 1, "disagree": 3}, "on_each_pair's_order": {"agree": 4, "disagree": 2}, "mean_difference": 0.227, "mean_absolute_difference_as_percent_of_the_mean_size": 266.3, "mean_absolute_difference_in_changes_between_members_as_percent_of_their_mean_size": 185.2}, "ωB97M-V on a cluster against r²SCAN+rVV10": {"on_each_member's_sign": {"agree": 3, "disagree": 0}, "on_each_pair's_order": {"agree": 3, "disagree": 0}, "mean_difference": 0.00333, "mean_absolute_difference_as_percent_of_the_mean_size": 9.1, "mean_absolute_difference_in_changes_between_members_as_percent_of_their_mean_size": 9.5}}}]}